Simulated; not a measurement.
{"formula": "BaTi4Se8", "space_group": "R-3m", "property": "magnetic ordering temperature, exchange couplings and magnons", "method": {"name": "r²SCAN linear response, with a classical Monte Carlo", "program": "The DFT code and UppASD 6.0.2"}, "notes": ["The spins are turned slightly, with all the electrons free to relax, and the energy is mapped on E = −Σ J e·e over pairs of unit vectors, so a positive J favours parallel spins.", "The Curie–Weiss temperature is much rougher than an ordering temperature, and can have the wrong sign where couplings compete.", "A coupling's neighbours are the number of such pairs that an atom of its first site has, on average.", "An element's sites are numbered as they come in the structure.", "The remaining notes are on the crystal's structure and ground state.", "Without a U, r²SCAN+rVV10 can turn an insulating sulfide or selenide with moments into a metal, as r²SCAN did GaV₄S₈ in our tests, though most such metals had no gap in HSE06 either."], "caution": "Some of these results are doubtful; see the notes after them.", "values": {"curie_temperature_K": null, "mean_field_temperature_K": 242, "curie_weiss_temperature_K": 241, "model_keeps_the_order": true, "magnon_bandwidth_meV": 454, "mean_spins_with_what_they_induce_μB": {"Ti1": 0.6, "Ti2": 0.43}, "chief_couplings": [{"pair": "Ti1–Ti2", "distance_Å": 3.61, "neighbours": 6, "J_meV": 13.8}, {"pair": "Ti1–Ti2", "distance_Å": 6.25, "neighbours": 6, "J_meV": -2.7}, {"pair": "Ti1–Ti2", "distance_Å": 9.55, "neighbours": 12, "J_meV": -1.2}, {"pair": "Ti1–Ti2", "distance_Å": 9.55, "neighbours": 12, "J_meV": 0.0}, {"pair": "Ti2–Ti2", "distance_Å": 3.61, "neighbours": 4, "J_meV": 9.1}, {"pair": "Ti2–Ti2", "distance_Å": 6.25, "neighbours": 4, "J_meV": -3.4}, {"pair": "Ti2–Ti2", "distance_Å": 7.21, "neighbours": 6, "J_meV": 3.1}, {"pair": "Ti2–Ti2", "distance_Å": 10.82, "neighbours": 4, "J_meV": 2.0}, {"pair": "Ti2–Ti2", "distance_Å": 10.82, "neighbours": 8, "J_meV": 0.0}, {"pair": "Ti1–Ti1", "distance_Å": 7.21, "neighbours": 6, "J_meV": 4.9}]}, "structure": {"cell": {"a": 7.211, "c": 23.406}, "sites": [["Ba", "3a", 0, 0, 0], ["Ti", "3b", 0, 0, 0.5], ["Ti", "9d", 0.5, 0, 0.5], ["Se", "6c", 0, 0, 0.2311], ["Se", "18h", 0.1641, 0.8359, 0.5646]], "relaxed_in": "r²SCAN+rVV10", "starting_structure": "a calculated one from the Alexandria database"}, "ground_state": {"method": "r²SCAN+rVV10", "program": "dft", "energy_above_hull_meV_per_atom": 22, "magnetic_order": "ferromagnetic", "kind_of_order_is_decided_in_this_method": false}, "notes_on_the_results": {"notes": ["In this calculation it is a metal.", "All of one atom's couplings add up to: Ti1 +76.6, Ti2 +55.7 meV. The model fades them out between 12 and 24 Å, and each sum is of the faded ones, though the chief couplings are given whole.", "In the model this order is stable against every small turn, so no spiral, canting or other order lies lower.", "In a classical Monte Carlo (UppASD) it orders at 75 K, against 242 K in mean field. Many other orders have almost the same energy, and the order in which the simulated sample began may only be frozen in, so the Monte Carlo's figure is an upper bound.", "The magnons are from linear spin-wave theory without anisotropy, and the long waves depend too much on distant couplings to be settled. The higher magnons would be broadened by the electrons' spin flips. The model holds these small moments at a fixed size, so its magnons may be far off.", "The response is on a k-mesh of 245 points, with a smearing of 0.1 eV.", "A metal's distant couplings converge slowly. In our test on 142 metals of up to 16 atoms, by the force theorem, a k-mesh 1.5 times as fine, with the couplings faded out by 36 Å, changed the mean-field temperature by a median 1%. It changed those stiffnesses and magnon speeds that we would give as values by a median 3%, and one in ten by over 14%, and it reversed the order's stability against small turns in 9 of the metals.", "The remaining notes are on the crystal's structure and ground state.", "The magnetic order is undecided, since the lowest states are too close to rank with confidence. DFT often gives a metal weak moments that the real one lacks, so this one's may not be real."]}, "run_times": {"this_property": ["r²SCAN single point (13 atoms, 50 k-points, spin-polarised, light settings): 11 s on 4 vCPUs (AMD EPYC).", "r²SCAN single point with exchange couplings (13 atoms, 245 k-points, spin-polarised): 4.0 min on 16 vCPUs (Intel Xeon).", "UppASD, classical Heisenberg Monte Carlo temperature scan with the model's ground state and spin waves (4 spins and 1,300 couplings per cell, supercells of some thousands of spins): 4.2 min on 2 vCPUs (AMD EPYC).", "Together these used 72 vCPU-minutes."]}}